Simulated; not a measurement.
{"formula": "C12H12N2O3", "space_group": "P-1", "property": "spin–orbit splittings at the band edges", "method": {"name": "r²SCAN with spin–orbit coupling", "program": "dft", "known_error": "In our tests on 11 semiconductors with no atom heavier than tellurium, r²SCAN's split-off energies were typically 5% under the measured ones (in Carrier and Wei, arXiv:cond-mat/0403409), while its gaps are usually too narrow, and its spin splittings have had only one test against measurement (Sakano et al., arXiv:1205.3005)."}, "notes": ["The bands, and so the gap, were made self-consistent with spin–orbit coupling, with no atom moved.", "The crystal has an inversion, which with time reversal keeps every level twofold, so no band's spins are split.", "Coordinates of k are in the reciprocal axes of the conventional cell."], "caution": "The crystal's structure or ground state is in some doubt; see the notes after the results.", "structure": {"cell": {"a": 7.238, "b": 7.986, "c": 10.129, "alpha": 97.37, "beta": 97.24, "gamma": 115.11}, "sites": [["C", "2i", 0.0331, 0.2749, 0.0918], ["C", "2i", 0.0424, 0.4359, 0.3257], ["C", "2i", 0.0747, 0.6704, 0.8165], ["C", "2i", 0.1418, 0.191, 0.6776], ["C", "2i", 0.1759, 0.2563, 0.8164], ["C", "2i", 0.2141, 0.3822, 0.3734], ["C", "2i", 0.24, 0.0893, 0.6248], ["C", "2i", 0.2407, 0.3199, 0.1295], ["C", "2i", 0.3141, 0.2229, 0.9064], ["C", "2i", 0.3578, 0.4155, 0.2725], ["C", "2i", 0.3808, 0.0632, 0.7159], ["C", "2i", 0.4236, 0.1304, 0.8545], ["H", "2i", 0.0562, 0.803, 1.0087], ["H", "2i", 0.0711, 0.5907, 0.6085], ["H", "2i", 0.0388, 0.223, 0.6095], ["H", "2i", 0.1124, 0.5877, 0.3248], ["H", "2i", 0.1007, 0.3383, 0.8545], ["H", "2i", 0.1454, 0.2328, 0.3792], ["H", "2i", 0.2178, 0.0398, 0.5169], ["H", "2i", 0.3023, 0.4648, 0.4743], ["H", "2i", 0.4405, 0.5672, 0.2747], ["H", "2i", 0.4771, 0.3688, 0.2984], ["H", "2i", 0.4995, 0.2991, 0.0942], ["H", "2i", 0.464, 0.8914, 0.0781], ["O", "2i", 0.2615, 0.707, 0.8506], ["O", "2i", 0.3396, 0.006, 0.2724], ["O", "2i", 0.3991, 0.8384, 0.5585], ["N", "2i", 0.3592, 0.286, 0.047], ["N", "2i", 0.4878, 0.9582, 0.6638]], "relaxed_in": "r²SCAN+rVV10", "starting_structure": "a measured one from the Crystallography Open Database"}, "values": {"r²SCAN_gap_without_the_coupling_eV": 1.8, "r²SCAN_gap_with_the_coupling_eV": 1.8, "valence_top_at": "zone-boundary point k = (0.5, −0.5, 0)", "conduction_bottom_at": "zone-boundary point k = (0, 0.5, −0.5)", "valence_spin_splitting_meV": 0, "valence_spin_splitting_coefficient_α_eV_Å": 0, "conduction_spin_splitting_meV": 0, "conduction_spin_splitting_coefficient_α_eV_Å": 0}, "ground_state": {"method": "r²SCAN+rVV10", "program": "dft", "energy_above_hull_meV_per_atom": 295, "magnetic_order": "none"}, "notes_on_the_results": {"notes": ["Without the coupling, neither edge is a threefold level that lies clear of the other bands, so no split-off energy is given.", "The remaining notes are on the crystal's structure and ground state.", "Its volume ends 7% smaller than in the measured structure from which it began. The calculation leaves out thermal and zero-point expansion.", "In our tests on crystals of molecules, so narrow a gap in r²SCAN+rVV10 was typically 25 to 40% narrower than HSE06's, which may itself be too narrow."]}, "run_times": {"this_property": ["r²SCAN single point, 2 runs (58 atoms): 8 s (18 k-points) and 25 s (75 k-points) on 16 vCPUs (Intel Xeon).", "r²SCAN single point with band energies, 2 runs (58 atoms, 18 k-points): 8 s (bands at 36 k-points) and 40 s (bands at 94 k-points) on 16 vCPUs.", "r²SCAN+SOC single point with band energies (58 atoms, 18 k-points, with a search for the band edges over many further k-points): 46 s on 16 vCPUs (Intel Xeon).", "Together these used 34 vCPU-minutes."]}}